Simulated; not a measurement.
{"material": "amorphous Er₀.₅Si₀.₅O₁.₀₇N₀.₄₆ on GaN", "family": "amorphous insulators on GaN and silicon carbide", "design": {"channel": "GaN", "host": "Si", "guest": "Er", "share": 0.5, "nitrogen": 0.3}, "what": "one cell of amorphous Er₀.₅Si₀.₅O₁.₀₇N₀.₄₆", "formula": "Er22N20O47Si22", "method": "Quenched from the melt with the learned potential PET-MAD, which also gave the vibrations, and relaxed with its cell in r²SCAN (our DFT code). The gap with vibrations is from one snapshot, so its difference from the gap at rest is noisy. A gap is at Γ. It passes over one filled level for every 20 anions, and up to as many empty ones that are spread over fewer than ten atoms. The optical permittivity is from r²SCAN in VASP.", "check_against_measurements": {"summary": "Barriers for holes were compared with 18 photoemission values from three groups, mostly of simple oxides on GaN. A change of insulator within one group's values was 0.63 eV off, against 1.03 eV for predicting no change, but among the metal oxides alone it was hardly better than predicting no change. Barriers for electrons failed the same check (1.6 eV off, no better than no change), and oxynitrides, the interface's own dipole and the other properties are unchecked.", "properties": {"barrier for holes": {"bar": "missed, with an error in a change of 0.63 eV, where 0.5 was allowed and predicting no change gives 1.03", "least_change_taken_as_resolved": "0.65 eV"}}, "failed": {"barrier for electrons": "an error in a change of 1.63 eV, against a bar of 0.50 and 1.60 for predicting no change"}}, "known_limit": "Against 12 measured cases on GaN and SiC, ten of this method's conduction edges were within about 0.8 eV, as often high as low. MgO's was about 3 eV too low, and that of an oxide of Al and Ti 1.5 eV too high. So a change in the barrier for electrons between insulators was no better than predicting none. Where our DFT code holds a lanthanide's 4f shell in the core, it uses pslibrary's PAW files with an added f projector. That projector was set by agreement with VASP, so a repeat in VASP isn't wholly independent.", "caveats": ["The learned potential treated Er as Y. DFT has Er with its 4f shell in the core, so the edges leave out any 4f levels.", "By our own rule, a cell is partly crystallised if its cations' strongest Bragg peak is over half a perfect crystal's. Glassy ones have 0.15 to 0.4 of it, and some lie between.", "The hybrid's gaps of these glasses can miss those of real films by about 2 eV either way. Silica's is 9.9 eV against a measured 8.9 (Afanas'ev and Stesmans, 2000), and MgO's barriers on GaN are 2.3 eV for holes and 0.1 for electrons, against a measured 1.2 and 2.8 (Supardan and colleagues, 2019)."], "quench_ps": 13.8, "partly_crystallised": false, "density_g_cm3": 6.098, "optical_permittivity_zz": 3.554, "gap_ev": {"r2scan": 3.705, "hse06": 4.606, "dielectric_dependent_pbe0": 5.613, "dielectric_dependent_pbe0_with_vibrations": 5.428}, "cations": {"Er": {"anions_around": 6.591, "median_bond_angstrom": 2.311}, "Si": {"anions_around": 4.0, "median_bond_angstrom": 1.692}}, "largest_force_left_ev_angstrom": 0.038, "structure_from_learned_potential": {"lattice_angstrom": [[11.468, 0.0, 0.0], [0.0, 11.468, 0.0], [0.0, 0.0, 11.468]], "sites_fractional": [["Er", 0.3755, 0.7701, 0.1188], ["N", 0.6714, 0.9949, 0.081], ["N", 0.5723, 0.9839, 0.3047], ["Si", 0.0562, 0.1491, 0.1215], ["Si", 0.8108, 0.2544, 0.1501], ["Si", 0.3078, 0.4697, 0.2415], ["Si", 0.1132, 0.6153, 0.3314], ["N", 0.0845, 0.4311, 0.5689], ["O", 0.591, 0.5093, 0.1643], ["O", 0.4501, 0.5809, 0.9859], ["Si", 0.0515, 0.869, 0.8049], ["N", 0.9235, 0.8271, 0.3052], ["Si", 0.5191, 0.6016, 0.2553], ["O", 0.3486, 0.7414, 0.6556], ["Er", 0.7808, 0.2294, 0.6431], ["O", 0.0789, 0.0238, 0.4129], ["O", 0.7722, 0.5827, 0.5897], ["O", 0.1529, 0.0854, 0.6928], ["O", 0.3048, 0.201, 0.9241], ["Si", 0.8241, 0.7822, 0.9215], ["Si", 0.5414, 0.4777, 0.0282], ["N", 0.0105, 0.0121, 0.0827], ["N", 0.1703, 0.3603, 0.7998], ["O", 0.4681, 0.1047, 0.1617], ["N", 0.3912, 0.3488, 0.2736], ["O", 0.5109, 0.8338, 0.9742], ["Er", 0.8521, 0.0587, 0.9382], ["O", 0.8081, 0.3865, 0.2049], ["Er", 0.8033, 0.534, 0.0819], ["O", 0.7772, 0.7288, 0.0417], ["Si", 0.2017, 0.4147, 0.4776], ["N", 0.6885, 0.2008, 0.2188], ["O", 0.9503, 0.1432, 0.591], ["Si", 0.9226, 0.6788, 0.3], ["Er", 0.643, 0.3613, 0.331], ["Si", 0.5999, 0.945, 0.9612], ["Si", 0.6147, 0.0786, 0.1903], ["Er", 0.7673, 0.5305, 0.7818], ["Er", 0.2969, 0.0363, 0.8252], ["N", 0.3815, 0.1129, 0.386], ["N", 0.3758, 0.5998, 0.2242], ["O", 0.5543, 0.5611, 0.6939], ["N", 0.2486, 0.2796, 0.4586], ["Er", 0.9014, 0.4724, 0.5213], ["O", 0.7962, 0.6357, 0.2567], ["O", 0.0272, 0.6199, 0.2121], ["Si", 0.4275, 0.0245, 0.282], ["Er", 0.3204, 0.2449, 0.1154], ["O", 0.8186, 0.02, 0.367], ["O", 0.1908, 0.5759, 0.752], ["O", 0.2529, 0.4357, 0.1093], ["Er", 0.5016, 0.7025, 0.8146], ["Er", 0.6329, 0.2739, 0.9235], ["O", 0.3878, 0.4047, 0.8277], ["Er", 0.9808, 0.3378, 0.8924], ["O", 0.483, 0.8526, 0.487], ["N", 0.6612, 0.4711, 0.9438], ["Er", 0.0726, 0.8061, 0.5071], ["N", 0.1999, 0.4948, 0.3493], ["O", 0.8643, 0.3819, 0.7121], ["O", 0.941, 0.1993, 0.2044], ["O", 0.2528, 0.8936, 0.5091], ["Si", 0.6045, 0.938, 0.4472], ["Er", 0.7568, 0.907, 0.6789], ["O", 0.8085, 0.7169, 0.7997], ["O", 0.1663, 0.8246, 0.0931], ["N", 0.114, 0.7844, 0.7042], ["Si", 0.0138, 0.0941, 0.7064], ["O", 0.9655, 0.1641, 0.8168], ["Si", 0.2337, 0.7129, 0.7443], ["Er", 0.6211, 0.6732, 0.5364], ["N", 0.6447, 0.0277, 0.5565], ["O", 0.5015, 0.3069, 0.4729], ["O", 0.5261, 0.0424, 0.8848], ["O", 0.728, 0.8962, 0.8932], ["O", 0.083, 0.2508, 0.03], ["Er", 0.7158, 0.8234, 0.2096], ["O", 0.6014, 0.7978, 0.691], ["Er", 0.9317, 0.1532, 0.3968], ["Er", 0.4749, 0.3978, 0.6473], ["O", 0.3896, 0.9701, 0.6691], ["Er", 0.2732, 0.5188, 0.9356], ["N", 0.8131, 0.2395, 0.0029], ["Er", 0.5403, 0.099, 0.6944], ["O", 0.1723, 0.7445, 0.3446], ["O", 0.4886, 0.3448, 0.0348], ["N", 0.7042, 0.8261, 0.4258], ["O", 0.1756, 0.128, 0.1969], ["Si", 0.1742, 0.4514, 0.6818], ["O", 0.3631, 0.2128, 0.7096], ["O", 0.7997, 0.3122, 0.4593], ["Si", 0.3718, 0.864, 0.5756], ["O", 0.7367, 0.0888, 0.7729], ["O", 0.5506, 0.7334, 0.2116], ["O", 0.6095, 0.2837, 0.7277], ["N", 0.1533, 0.9367, 0.8886], ["Si", 0.0779, 0.901, 0.0111], ["O", 0.9602, 0.962, 0.7397], ["N", 0.9924, 0.6249, 0.4253], ["Er", 0.1354, 0.9263, 0.256], ["O", 0.3025, 0.7124, 0.8703], ["O", 0.9086, 0.5068, 0.9288], ["Er", 0.2271, 0.0934, 0.511], ["O", 0.341, 0.9217, 0.2358], ["O", 0.294, 0.461, 0.5926], ["N", 0.9651, 0.8323, 0.9278], ["Si", 0.8406, 0.8883, 0.4137], ["O", 0.5685, 0.5567, 0.3811], ["Si", 0.3016, 0.2908, 0.8136], ["Si", 0.3827, 0.2627, 0.3956], ["O", 0.8996, 0.8776, 0.5424]]}, "structure_after_r2scan": {"lattice_angstrom": [[10.98, -0.007, -0.173], [-0.007, 11.795, 0.266], [-0.173, 0.266, 11.215]], "sites_fractional": [["Er", 0.3618, 0.7702, 0.1219], ["N", 0.6688, 0.0061, 0.0702], ["N", 0.571, 0.98, 0.295], ["Si", 0.0608, 0.1424, 0.1247], ["Si", 0.8134, 0.2572, 0.1444], ["Si", 0.3068, 0.4609, 0.2353], ["Si", 0.1188, 0.6063, 0.3326], ["N", 0.0808, 0.4173, 0.5682], ["O", 0.598, 0.5143, 0.1787], ["O", 0.4644, 0.5834, 0.9809], ["Si", 0.0528, 0.8728, 0.812], ["N", 0.9384, 0.818, 0.321], ["Si", 0.5147, 0.5995, 0.2644], ["O", 0.3424, 0.7571, 0.6602], ["Er", 0.7969, 0.2414, 0.6586], ["O", 0.0612, 0.0465, 0.3923], ["O", 0.7808, 0.5891, 0.5968], ["O", 0.1534, 0.0912, 0.6925], ["O", 0.3231, 0.1991, 0.9244], ["Si", 0.8197, 0.7877, 0.9304], ["Si", 0.5555, 0.4852, 0.038], ["N", 0.0044, 0.0174, 0.078], ["N", 0.1838, 0.3671, 0.8058], ["O", 0.4636, 0.1117, 0.1559], ["N", 0.398, 0.3441, 0.2743], ["O", 0.5035, 0.8358, 0.9812], ["Er", 0.8412, 0.064, 0.9365], ["O", 0.8112, 0.3844, 0.1982], ["Er", 0.8287, 0.5424, 0.0934], ["O", 0.7751, 0.7328, 0.0549], ["Si", 0.198, 0.4003, 0.4744], ["N", 0.6957, 0.1974, 0.2251], ["O", 0.9419, 0.1394, 0.5809], ["Si", 0.9212, 0.6765, 0.3096], ["Er", 0.6333, 0.3551, 0.3252], ["Si", 0.5905, 0.9465, 0.955], ["Si", 0.617, 0.0805, 0.186], ["Er", 0.7829, 0.538, 0.7918], ["Er", 0.3061, 0.0431, 0.821], ["N", 0.3784, 0.1072, 0.3848], ["N", 0.369, 0.5914, 0.2156], ["O", 0.5544, 0.5688, 0.7004], ["N", 0.2458, 0.2707, 0.4579], ["Er", 0.8932, 0.47, 0.5231], ["O", 0.7873, 0.6386, 0.2702], ["O", 0.0185, 0.6196, 0.2127], ["Si", 0.4215, 0.0262, 0.2761], ["Er", 0.3118, 0.2453, 0.1116], ["O", 0.8117, 0.0, 0.3372], ["O", 0.1964, 0.5772, 0.7341], ["O", 0.2487, 0.4297, 0.1005], ["Er", 0.5078, 0.7062, 0.8165], ["Er", 0.6241, 0.2972, 0.92], ["O", 0.4145, 0.3964, 0.8224], ["Er", 0.9883, 0.3383, 0.8958], ["O", 0.472, 0.8556, 0.4793], ["N", 0.6791, 0.4762, 0.955], ["Er", 0.0655, 0.7787, 0.5131], ["N", 0.1954, 0.4807, 0.3423], ["O", 0.8746, 0.3931, 0.7206], ["O", 0.9478, 0.2004, 0.2039], ["O", 0.2309, 0.8954, 0.4937], ["Si", 0.6008, 0.9324, 0.4417], ["Er", 0.7539, 0.9161, 0.6768], ["O", 0.7979, 0.7156, 0.8155], ["O", 0.1606, 0.8289, 0.112], ["N", 0.1009, 0.7826, 0.7133], ["Si", 0.0096, 0.0972, 0.7046], ["O", 0.9564, 0.1763, 0.8043], ["Si", 0.2282, 0.7126, 0.7492], ["Er", 0.6219, 0.6755, 0.5413], ["N", 0.6447, 0.0227, 0.5451], ["O", 0.5074, 0.2888, 0.4813], ["O", 0.5128, 0.0307, 0.861], ["O", 0.7218, 0.8983, 0.8918], ["O", 0.0982, 0.2449, 0.0323], ["Er", 0.7051, 0.8249, 0.2123], ["O", 0.6021, 0.7992, 0.6852], ["Er", 0.895, 0.1457, 0.3882], ["Er", 0.489, 0.4081, 0.6374], ["O", 0.3771, 0.9847, 0.6483], ["Er", 0.2904, 0.5101, 0.9291], ["N", 0.8103, 0.2407, 0.9952], ["Er", 0.5415, 0.1134, 0.6697], ["O", 0.1843, 0.7278, 0.3528], ["O", 0.493, 0.3587, 0.0447], ["N", 0.7026, 0.8217, 0.4269], ["O", 0.1898, 0.1139, 0.195], ["Si", 0.1784, 0.4508, 0.6778], ["O", 0.3675, 0.2161, 0.705], ["O", 0.7859, 0.3186, 0.4662], ["Si", 0.3599, 0.874, 0.5676], ["O", 0.7312, 0.0884, 0.761], ["O", 0.5416, 0.732, 0.2248], ["O", 0.6187, 0.2906, 0.7244], ["N", 0.164, 0.9358, 0.8949], ["Si", 0.078, 0.9074, 0.0184], ["O", 0.9568, 0.9705, 0.748], ["N", 0.9984, 0.6126, 0.4317], ["Er", 0.1411, 0.9213, 0.2773], ["O", 0.2994, 0.7001, 0.8782], ["O", 0.9303, 0.5048, 0.9388], ["Er", 0.2101, 0.0928, 0.5039], ["O", 0.34, 0.9195, 0.2348], ["O", 0.2991, 0.4527, 0.5854], ["N", 0.9647, 0.8363, 0.9353], ["Si", 0.843, 0.8836, 0.4131], ["O", 0.5584, 0.5517, 0.3985], ["Si", 0.3166, 0.2907, 0.8113], ["Si", 0.3834, 0.2523, 0.3972], ["O", 0.9057, 0.8816, 0.5462]]}, "run_times": ["r²SCAN and HSE06 on the channel's crystal in our DFT code (4 atoms): 11 s on 16 vCPUs (Intel Xeon).", "melt, quench and vibrations of the glass with PET-MAD, 6 runs (111 atoms): 988 to 1,583 s each on 4 vCPUs (AMD EPYC, Intel Xeon).", "r²SCAN relaxation of the glass in our DFT code, 6 runs (111 atoms): 301 to 772 s each on 16 vCPUs (Intel Xeon).", "levels of the glass in our DFT code, once with HSE06 and twice with dielectric-dependent PBE0, 6 runs (111 atoms): 330 to 475 s each on 16 vCPUs (Intel Xeon).", "melt and quench of the insulator on the channel with PET-MAD, 10 runs (292 atoms): 829 to 1,209 s each on 16 vCPUs (AMD EPYC, Intel Xeon).", "r²SCAN relaxation of the stack in our DFT code, 10 runs (382 atoms): 463 to 908 s each on 16 vCPUs (Intel Xeon)."]}